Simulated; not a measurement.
{"formula": "Ag3MnF8", "space_group": "R-3", "property": "band gap", "method": {"name": "HSE06, without phonons or spin–orbit coupling", "program": "dft"}, "notes": ["HSE06 exaggerates a metal's splitting of the spins, and can make a half-metal of one that really has no such gap, or no moments.", "The calculation keeps the crystal's symmetry, so it could miss a gap that needs orbitals or charges to order, or atoms to pair.", "The remaining notes are on the crystal's structure and ground state.", "r²SCAN+U can choose the wrong magnetic order, or give one to a crystal that really has none."], "caution": "Some of these results are doubtful; see the notes after them.", "structure": {"cell": {"a": 7.428, "c": 10.141}, "sites": [["Ag", "9d", 0.5, 0, 0.5], ["Mn", "3b", 0, 0, 0.5], ["F", "6c", 0, 0, 0.1454], ["F", "18f", 0.0984, 0.5444, 0.2677]], "relaxed_in": "r²SCAN+U (U = 1.7 eV on Mn)", "starting_structure": "a guess, made by putting other elements into another crystal's structure, and relaxing or resizing it with learned potentials"}, "values": {"band_gap_eV": 0.0, "gap_of_one_spin_eV": 3.69, "sizes_of_the_largest_moments_within_atomic_spheres_μB": {"Mn": 2.6, "Ag": 0.23, "F": 0.12}}, "ground_state": {"method": "r²SCAN+U", "program": "dft", "energy_above_hull_meV_per_atom": 0, "band_gap_eV": 0.0, "magnetic_order": "ferromagnetic", "kind_of_order_is_decided_in_this_method": false}, "notes_on_the_results": {"notes": ["It is a half-metal in HSE06: the minority spin has a gap of 3.69 eV, with the Fermi level about 1.1 eV above the gap's lower edge.", "In r²SCAN+U it is a half-metal too.", "The remaining notes are on the crystal's structure and ground state.", "The crystal's structure is within 0.1 Å of space group R-3m.", "The crystal's relaxation began in space group P-1 with 12 atoms in the primitive cell, and ended within 0.03 Å of the higher symmetry of space group R-3.", "The magnetic order is undecided, since the lowest states are too close to rank with confidence.", "The ground state's Fermi level lies about 0.3 eV below a gap of about 0.9 eV, with 1 hole between them for every 12 atoms.", "The crystal comes out as a metal with its U, which suits insulators: a U favours moments, and an order of charges or orbitals that would open a gap can be missed."], "on_the_method": {"known_error": "In our tests HSE06 and r²SCAN disagreed on which magnets are half-metals, as on Co₂MnSi and Co₂FeSi, and we have no test of one spin's gap against measurement."}}, "run_times": {"this_property": ["HSE06 single point with band energies, 2 runs (12 atoms, 108 k-points, bands at 9 k-points, spin-polarised): 11 to 12 min each on 16 vCPUs (AMD EPYC).", "PBEsol+U single point, 6 runs (12 atoms, 16 k-points, spin-polarised): 11 to 12 s each on 4 vCPUs (Intel Xeon), summing to 67 s.", "PBEsol+U search for the lowest filling of the orbitals (12 atoms, 16 k-points, spin-polarised, light settings): 9 s on 4 vCPUs (Intel Xeon).", "Together these used 6.0 vCPU-hours."]}}